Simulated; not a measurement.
{"fragment": "RuOF3", "formula": "RuOF3", "face": "Ru(0001)", "about": "Part of a network of reactions for the thermal atomic layer deposition of Ru on itself. The slab was cut from the crystal at rev-vdW-DF2's lattice (a = 2.711, c = 4.276 Å), and is 6.4 Å thick, with its lowest 50% of atoms held. In rev-vdW-DF2's tests of this slab with Cl, CO and an adatom, a finer k-mesh than the energies' moved an energy of adsorption by up to 0.01 eV (0.5%), a wider cell (where the site was the same) by 0.01 eV (0.6%), and more held layers by 0.07 eV (3.3%), where the percentages are of those energies' mean size.", "method": "Plane-wave PAW DFT. rev-vdW-DF2 made the structures and vibrations, from starts that learned potentials proposed, and r²SCAN+rVV10, optB88-vdW and RPBE are single points on those structures. optB88-vdW is close kin to rev-vdW-DF2, so their agreement shows little, and RPBE has no dispersion, so it binds large fragments too weakly. A star marks what is adsorbed. Each fragment is alone in its cell on a clean face, where a film that grows is crowded and rough. Energies are electronic, with no zero-point energy unless they say so. The slab is Ru64, with its lowest 32 atoms held, in a cell of 1.02 nm² by 22.5 Å, with a dipole correction. Its k-mesh is 2×2 shifted for structures and 3×3 shifted for energies, which are extrapolated from a Gaussian smearing of 0.2 eV. Each energy had a search for lower electronic states. rev-vdW-DF2's also tested for a magnet, and the other methods have spin only where it found one. Free molecules and solids were relaxed in rev-vdW-DF2 too, in cells and meshes of their own, and each method has one cutoff for them and the slab. Atoms count as bonded within 1.22 times the sum of their covalent radii plus 0.1 Å, and hollows of different stacking aren't told apart. Wavenumbers are with the slab held still, so by the reduced mass the stretch of a bond to one of its atoms is too low, by up to about half where that atom is much the lighter.", "search": "The learned potential PET-MAD relaxed 112 starts, which were made by docking it at random sites. It then tried 96 changes to the lowest. Another learned potential relaxed 144 more starts. DFT relaxed 5 of the proposed structures.", "known_errors": ["Against 9 binding energies of H, O and small molecules on Ru, Rh and Ir, derived from measurements, the mean absolute error was 0.33 eV (29% of the mean size) in rev-vdW-DF2, 0.49 (43%) in r²SCAN+rVV10, 0.33 (29%) in optB88-vdW and 0.29 (25%) in RPBE. In rev-vdW-DF2, all of them were too strong. RPBE's error is mostly that of NH₃ and two alkanes, which it binds too weakly or not at all. In rev-vdW-DF2, 7 differences between them of over 0.2 eV (0.61 on average) were 25% off, and 100% had the right sign. So rev-vdW-DF2 missed our pass mark (0.2 eV and 25%, with differences under 50% off and 85% right in sign). Trends between faces are barely tested. No measured case had a halogen, a precursor or a large ligand, or was on Mo or a compound.", "In all 26 whole reactions that were checked against tabulated enthalpies (of metal halides, carbonyls and RuO₄), all four methods put the way from the gaseous precursor to the film too far uphill, by a mean 1.6 to 1.9 eV a molecule (47% to 57% of the mean size). Their spread doesn't show this error, and how it's shared among the steps is unknown.", "A random 75 early fragments were searched again, about three times as hard and from another seed. In rev-vdW-DF2 that found a state over 0.1 eV lower (3% of a mean formation energy) in 6 of them, by at most 0.8 eV. The larger ones among them had had about 50 to 65 starts on PET-MAD, where later ones have 112."], "first_starts_that_became_something_else_on_PET-MAD": {"RuOF2* + F*": 1, "RuF3* + O*": 1, "RuOF* + 2 F*": 1}, "adsorption_energy_eV": {"reaction": "RuOF3(g) → RuOF3*", "unpaired_electrons_in_the_gas": 1, "rev-vdW-DF2": -4.55, "r²SCAN+rVV10": -5.13, "optB88-vdW": -4.59, "RPBE": -3.1, "range": "2.03 eV, 47% of their mean size (0.58 eV without RPBE)", "signs": "agree"}, "formation_energy_eV": {"reaction": "Ru(solid) + 3 HF(g) + H2O(g) → RuOF3* + 2.5 H2(g)", "rev-vdW-DF2": 0.09, "r²SCAN+rVV10": -0.41, "optB88-vdW": -0.3, "RPBE": 1.1, "range": "1.51 eV, 318% of their mean size (0.50 eV without RPBE)", "signs": "differ"}, "desorption": {"about": "Whole, by detailed balance with an ideal gas, assuming that every collision sticks with no barrier, on 15 sites a nm². It may react sooner. The adsorbate's atoms vibrate harmonically on a rigid slab, with imaginary modes and those under 50 cm⁻¹ raised to that, which understates the entropy of what is loosely bound.", "°C": [200, 300, 400], "rev-vdW-DF2_zero_point_change_on_adsorbing_eV": 0.03, "free_energy_of_adsorption_at_10_Pa_eV": {"rev-vdW-DF2": [-3.05, -2.75, -2.46], "r²SCAN+rVV10": [-3.64, -3.34, -3.05], "optB88-vdW": [-3.1, -2.8, -2.5], "RPBE": [-1.61, -1.31, -1.02]}, "log10_rate_constant_per_s": {"rev-vdW-DF2": [-28.7, -20.5, -14.7], "r²SCAN+rVV10": [-35.0, -25.6, -19.1], "optB88-vdW": [-29.2, -20.9, -15.0], "RPBE": [-13.4, -7.8, -3.9], "range": [21.6, 17.8, 15.2], "range_without_RPBE": [6.3, 5.1, 4.4]}}, "in_rev-vdW-DF2": {"bonded": "Ru to 2 Ru; F to 1 Ru (×2); O to 1 Ru", "bonds_to_the_slab_Å": {"Ru1–Ru(s)": [2.46, 2.73], "F2–Ru(s)": [2.14], "F3–Ru(s)": [2.15], "O5–Ru(s)": [1.92]}, "own_bonds_Å": {"Ru1–F2": 2.03, "Ru1–F3": 2.03, "Ru1–F4": 1.88, "Ru1–O5": 1.84}, "bader_charge_e": -1.19, "bader_charges_e": {"Ru1": 1.37, "F2": -0.62, "F3": -0.62, "F4": -0.56, "O5": -0.75}, "work_function_eV": {"clean": 5.3, "with_it": 5.97}, "d_band_centre_of_the_bonded_atoms_when_clean_eV": -1.46, "moment_of_the_cell_μB": 0.72, "largest_move_of_a_slab_atom_Å": 0.09, "wavenumbers_cm-1": "60 66 91 93 167 191 212 223 293 318 407 426 483 590 637", "poses_and_their_eV_above_it_on_the_structures_mesh": [["Ru to 2 Ru; F to 1 Ru (×2); O to 1 Ru", 0.0], ["Ru to 3 Ru; F to 1 Ru (×3); O to 2 Ru", 0.16], ["Ru to 3 Ru; F to 1 Ru (×3); O to 2 Ru", 0.17], ["Ru to 2 Ru; F to 1 Ru (×3); O to 1 Ru", 0.19], ["Ru to 3 Ru; F to 1 Ru (×3); O to 1 Ru", 0.32]], "structure_Å": "Ru1 0.00 0.00 2.19; F2 -0.03 2.03 2.14; F3 -0.03 -2.03 2.13; F4 1.44 -0.02 3.39; O5 -1.83 0.00 1.97; Ru(s) -1.70 -0.02 0.06; Ru(s) 1.12 -0.01 -0.01; Ru(s) -0.26 2.39 0.05; Ru(s) -0.27 -2.38 0.03"}, "run_times": ["a search for a fragment's poses with the learned potential PET-MAD (69 atoms): 450 s on 16 vCPUs (AMD EPYC).", "relaxations with a learned potential, and not DFT (69 atoms): 21 s on one shared H100.", "rev-vdW-DF2 relaxation of a slab, 6 runs (64 to 69 atoms): 29 to 338 s each on 16 vCPUs (AMD EPYC).", "rev-vdW-DF2 single point on a slab, with a search for lower electronic states, 3 runs (64 to 69 atoms): 16 to 310 s each on 16 vCPUs (AMD EPYC).", "r²SCAN+rVV10 single point on a slab, with a search for lower electronic states, 2 runs (64 to 69 atoms): 130 to 794 s each on 16 vCPUs (AMD EPYC).", "optB88-vdW single point on a slab, with a search for lower electronic states, 2 runs (64 to 69 atoms): 32 to 362 s each on 16 vCPUs (AMD EPYC, Intel Xeon).", "RPBE single point on a slab, with a search for lower electronic states, 2 runs (64 to 69 atoms): 24 to 259 s each on 16 vCPUs (AMD EPYC).", "rev-vdW-DF2 force constants of an adsorbate by finite differences in the DFT code (69 atoms): 923 s on 16 vCPUs (AMD EPYC)."]}